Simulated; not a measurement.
{"formula": "OsSi", "space_group": "P2_13", "property": "relaxed structure and ground state", "method": {"name": "AM05", "program": "VASP 6.6.1", "in_general": "The crystal is relaxed with density functional theory in VASP, a plane-wave PAW code, using AM05, a GGA functional, with spin. DFT starts from a learned potential's guess (PET-MAD or PET-OMat) where that lies near the starting structure, and from the starting structure too where the guess goes far. A few collinear magnetic orders are tried wherever a moment survives, and the relaxation keeps the starting symmetry unless such an order lowers it. All this is at 0 K, for perfectly ordered crystals, without zero-point energy, spin–orbit coupling, a Hubbard U or long-range dispersion forces. VASP gives the energies, forces and stresses, and our own optimiser moves the atoms and the cell, with the stress corrected for the finite cutoff."}, "values": {"volume_Å3_per_atom": 13.21, "density_g_per_cm3": 13.73, "formation_energy_eV_per_atom": -0.441, "band_gap_eV": 0.49, "least_direct_gap_eV": 0.54, "magnetic_order": "none"}, "structure": {"cell": {"a": 4.727}, "sites": [["Os", "4a", 0.1218, 0.1218, 0.1218], ["Si", "4a", 0.4124, 0.4124, 0.4124]], "relaxed_in": "AM05", "starting_structure": "a measured one from the Crystallography Open Database", "before_relaxation": {"space_group": "P2_13", "cell": {"a": 4.729}, "sites": [["Os", "4a", 0.11, 0.11, 0.11], ["Si", "4a", 0.41, 0.41, 0.41]]}}, "measured": ["Measured at an unlisted temperature: a = 4.729 Å (Korst et al., Journal of Physical Chemistry 61, 1541, 1957; COD 1527671). The relaxed volume is 0.1% smaller. In the measured cell, the relaxed fractional coordinates put every atom within 0.10 Å of its measured place."], "notes_on_the_results": {"notes": ["Relaxed OsSi: space group P2_13, 8 atoms in the primitive cell, 13.21 Å³ per atom, 13.73 g/cm³", "Neighbours: Os has 7 Si (1 at 2.38, 3 at 2.42 and 3 at 2.72 Å) and 6 Os at 2.90 Å. Si has 7 Os (1 at 2.38, 3 at 2.42 and 3 at 2.72 Å). The shortest Si–Si distance is 2.94 Å.", "Formation energy: −0.441 eV per atom, from hcp Os (space group P6_3/mmc) and Si (space group Fd-3m).", "Magnetism: no moments survive from a start with parallel spins.", "Band gap (AM05): 0.49 eV, indirect, from a point near k = (0.27, 0.02, 0.02) to a point near k = (0.4, 0.1, 0.02). At their nearest, the two edges' k-points lie 0.20 Å⁻¹ apart. The least direct gap is 0.54 eV, at a point near k = (0.38, 0.08, 0). Here k is in the reciprocal axes of the conventional cell."]}, "run_times": {"this_calculation": ["VASP, AM05 single point, 3 runs (8 atoms): from 14 s (256 k-points) to 42 s (54 k-points, spin-polarised, light settings) on 16 vCPUs, summing to 71 s.", "The learned potential PET-OMat, finite-difference Hessian to precondition DFT's relaxation (8 atoms): 10 s on 4 vCPUs (AMD EPYC).", "VASP, AM05 relaxation (8 atoms, 5×5×5 k-mesh, 3 steps): 43 s on 16 vCPUs (AMD EPYC).", "VASP, AM05 single point with band energies (8 atoms, 250 k-points, bands at 89 k-points): 34 s on 16 vCPUs (AMD EPYC).", "Together these used 40 vCPU-minutes."]}}